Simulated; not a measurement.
{"formula": "Sr2NiPt3Ge4", "space_group": "P-4m2", "property": "plasma frequency and Fermi velocity", "method": {"name": "r²SCAN", "program": "The DFT code and BoltzTraP2 26.3.1", "known_error": "In our tests on 28 metals, its plasma frequencies missed the measured ones by 13% in the median and were mostly too high, most of all in the magnets Fe and FeSn, at 1.7 and 2.6 times the measured."}, "notes": ["BoltzTraP2 interpolated the bands from 276 irreducible k-points. The sums over the Fermi surface are at 300 K, without spin–orbit coupling. The plasma frequency is Drude's, unscreened. All electrons are taken to have one mean free path λ, which isn't calculated. Correlations that make electrons heavier are left out."], "structure": {"cell": {"a": 4.37, "c": 10.062}, "sites": [["Sr", "2g", 0, 0.5, 0.2494], ["Ni", "1a", 0, 0, 0], ["Pt", "1b", 0.5, 0.5, 0], ["Pt", "2g", 0, 0.5, 0.6262], ["Ge", "1c", 0.5, 0.5, 0.5], ["Ge", "1d", 0, 0, 0.5], ["Ge", "2g", 0, 0.5, 0.8812]], "relaxed_in": "r²SCAN", "starting_structure": "a calculated one from the Alexandria database"}, "values": {"plasma_frequency_eV": 4.6, "rms_fermi_velocity_1e5_m_per_s": 5.84, "resistivity_times_mean_free_path_1e-16_ohm_m2": 13.9, "lowest_plasma_frequency_eV": 2.84, "highest_plasma_frequency_eV": 5.27, "resistivity_times_mean_free_path_along_best_axis_1e-16_ohm_m2": 10.3, "resistivity_times_mean_free_path_along_worst_axis_1e-16_ohm_m2": 45.6}, "ground_state": {"method": "r²SCAN", "program": "dft", "energy_above_hull_meV_per_atom": 22, "magnetic_order": "none"}, "notes_on_the_results": {"notes": ["The plasma frequency is 5.27 eV in the ab plane and 2.84 along c, with a root mean square of 4.60. On their own k-mesh, these sums have 0.46 states per eV and atom at the Fermi level.", "The resistivity times λ is 10.3 × 10⁻¹⁶ Ω m² in the ab plane and 45.6 along c, with a harmonic mean of 13.9."]}, "run_times": {"this_property": ["r²SCAN single point with band energies (10 atoms, 256 k-points, bands at 50 k-points): 37 s on 4 vCPUs (AMD EPYC).", "r²SCAN single point with band energies, 4 runs (10 atoms, 256 k-points): from 18 s (bands at 126 k-points) to 39 s (bands at 320 k-points) on 16 vCPUs (AMD EPYC), summing to 2.1 min.", "BoltzTraP2, band interpolation and Boltzmann transport, 3 runs (10 atoms): from 6 s (7 bands, 50 irreducible k-points) to 10 s (8 bands, 126 irreducible k-points) on 4 vCPUs (AMD EPYC), summing to 25 s.", "Together these used 37 vCPU-minutes."]}}